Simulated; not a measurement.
{"material": "P2₁/c Pt₅Se₄(001) on Im-3m Ta(110)", "family": "joints between two conductors", "design": {"substrate": "Ta", "film": "Pt5Se4", "fit": 1}, "method": "One abrupt interface between two stoichiometric slabs in vacuum, at 0 K, with the film strained to the substrate. Indices are on the axes of each space group's standard setting. Each crystal was relaxed beforehand in r²SCAN+rVV10 in VASP. The learned potential PET-MAD ranked its faces and endings, and with D3 chose the arrangement, and but for magnetic metals and some other magnets set the film's thinning and inner displacements and each slab's far face, which DFT holds as they are. r²SCAN+rVV10 in our DFT code (PAW, 480 eV, dipole correction) relaxed up to 6 Å on each side of the interface, and the same atoms of each slab alone, for up to three pairs of endings. The values are those of the pair with the highest work of separation less the cost of its two cuts, which is the potential's less what the bare slabs gain in DFT.", "check_against_measurements": {"summary": "The works were compared with published values for 30 pairs. The 6 pairs of solid elements, whose values rest on estimated surface energies, were 0.27 J/m² off (root mean square), but the 24 of a metal on a carbide, nitride or boride, mostly measured as liquid drops and then raised by 28% (the median by which the solid metals' calculated surface energies exceed their liquids' measured surface tensions), were 1.3 J/m² too high on average, and their differences hardly beat predicting none (1.15 against 1.26 J/m²). The work functions of 41 faces, nearly all of elements, were 0.31 eV off, and 0.11 eV too low on average. Works between other compounds, and the distance, are unchecked. About a fifth of the library was added after this comparison: most of its magnets, ordered alloys and semimetals, every crystal of over 24 atoms, and those with Pr, Nd or a noble gas.", "properties": {"work of separation": {"bar": "missed, with an error in a change of 1.18 J/m², against a bar of 0.45 and 1.44 for predicting no change", "least_change_taken_as_resolved": "1.45 J/m²"}, "contact potential": {"bar": "missed, with an error in a change of 0.41 eV, against a bar of 0.30 and 0.82 for predicting no change", "least_change_taken_as_resolved": "0.45 eV"}}}, "warnings": ["Nothing tests how far the two crystals would react in time, or whether this interface could be grown. Other faces, endings or oxygen contents can give very different values."], "substrate": {"formula": "Ta", "space_group": "Im-3m", "lattice_lengths_A": [3.294, 3.294, 3.294], "face": "(110)", "cells_in_the_ending": 1, "outer_planes_before_relaxing": "Ta, Ta at 2.3 Å", "bare_work_function_eV": 4.96}, "film": {"formula": "Pt5Se4", "space_group": "P2_1/c", "lattice_lengths_A": [6.603, 4.636, 11.174], "face": "(001)", "cells_in_the_ending": 1, "outer_planes_before_relaxing": "Pt, Se₂ at 0.3 Å, Pt₃ at 1.9 Å", "on_the_relaxed_bare_face": "each element's outermost atom lies at a depth of 0.0 Å for Pt and 0.0 Å for Se", "note": "The lattice lengths are the unstrained crystal's, and the bare levels the strained film's.", "bare_work_function_eV": 5.36}, "fit": "1 cell of Pt₅Se₄(001) on 4 of Ta(110), with [010] along [1-10], in 30.7 Å² and 47 atoms; the film is strained by +0.5% and −0.2% in the plane and −0.1% along its normal", "values": {"work_of_separation_J_per_m2": 3.38, "shortest_distance_across_A": 2.64, "contact_potential_eV": 0.39}, "standard_errors": {}, "definitions": {"work_of_separation_J_per_m2": "The energy to part the interface into two relaxed slabs, with the film still strained.", "shortest_distance_across_A": "The shortest distance between an atom of the substrate and one of the film.", "contact_potential_eV": "The film's work function less the substrate's, on the bare faces that join."}, "search": ["the learned potential PET-MAD, with D3's dispersion, relaxed 32 placings, and has a work of separation of 3.74 J/m² for this one", "Pt₅Se₄ ends, before relaxing and in one cell of its face, in Pt, Se₂ at 0.3 Å, Pt₃ at 1.9 Å"], "other_endings": [], "bonding": "shortest distance across 2.64 Å (Se–Ta, the film's atom first); contacts within 1.17 times their covalent radii and 0.7 Å of both atoms' shortest: Se–Ta 19.6 per nm² at 2.64–3.15 Å, Pt–Ta 13.0 per nm² at 2.65–3.03 Å", "structure": {"cell_A": [[-3.804, 2.69, 0.0], [-3.804, -5.379, 0.0], [0.0, 0.0, 40.32]], "symbols": "Ta Ta Ta Ta Ta Ta Ta Ta Ta Ta Ta Ta Ta Ta Ta Ta Ta Ta Ta Ta Pt Se Se Pt Pt Pt Se Se Pt Pt Se Se Pt Pt Pt Se Se Pt Pt Se Se Pt Pt Pt Se Se Pt", "substrate_atoms": 20, "positions_from_the_learned_potential_A": [[-4.75, -2.69, 7.35], [-3.8, -1.35, 9.56], [-4.75, -2.69, 11.92], [-3.8, -1.35, 14.22], [-4.71, -2.68, 16.45], [-5.7, -0.0, 7.35], [-4.75, 1.34, 9.56], [-1.9, -2.69, 11.92], [-0.94, -1.33, 14.3], [-5.7, -0.01, 16.62], [-2.85, -0.0, 7.35], [-1.9, 1.34, 9.56], [-2.85, -0.0, 11.92], [-5.7, -4.04, 14.25], [-2.89, -0.01, 16.44], [-3.8, 2.69, 7.35], [-6.66, -1.35, 9.56], [0.0, 0.0, 11.92], [-6.66, -1.36, 14.29], [-3.8, 2.68, 16.64], [-3.11, 2.13, 32.97], [-3.12, -3.53, 32.97], [-3.1, -0.29, 32.87], [-4.96, -3.25, 31.29], [-1.27, -0.54, 31.25], [-5.01, -0.53, 31.32], [-3.1, 1.89, 29.74], [-3.1, -2.95, 29.74], [-3.14, -0.53, 29.41], [-6.93, -1.87, 27.73], [-4.65, -1.06, 27.42], [-1.59, 0.0, 27.36], [-3.76, -2.78, 25.86], [-2.47, 1.71, 25.84], [-5.0, 0.83, 25.81], [-3.35, -4.64, 24.33], [-4.1, -0.9, 24.26], [-1.82, -0.08, 23.95], [-5.64, -1.45, 22.3], [-1.86, -1.72, 21.98], [-5.65, -3.85, 21.88], [-3.76, -1.4, 20.43], [-3.74, -4.08, 20.41], [-3.77, 1.32, 20.4], [-5.66, -1.58, 18.81], [-1.82, -1.11, 18.71], [-5.67, -4.03, 18.54]], "relaxed_positions_A": [[-4.75, -2.69, 7.35], [-3.8, -1.35, 9.56], [-4.75, -2.69, 11.92], [-3.8, -1.35, 14.18], [-4.72, -2.69, 16.43], [-5.7, -0.0, 7.35], [-4.75, 1.34, 9.56], [-1.9, -2.69, 11.92], [-0.95, -1.33, 14.25], [-5.71, -0.01, 16.6], [-2.85, -0.0, 7.35], [-1.9, 1.34, 9.56], [-2.85, 0.0, 11.92], [-5.71, -4.04, 14.22], [-2.89, -0.01, 16.43], [-3.8, 2.69, 7.35], [-6.66, -1.35, 9.56], [0.0, 0.0, 11.92], [-6.66, -1.36, 14.24], [-3.81, 2.68, 16.61], [-3.1, 2.17, 33.02], [-3.11, -3.49, 33.02], [-3.09, -0.26, 32.92], [-4.95, -3.22, 31.34], [-1.25, -0.51, 31.3], [-5.0, -0.5, 31.37], [-3.08, 1.92, 29.79], [-3.09, -2.91, 29.79], [-3.12, -0.5, 29.46], [-6.92, -1.84, 27.78], [-4.64, -1.02, 27.47], [-1.58, 0.03, 27.41], [-3.75, -2.75, 25.91], [-2.46, 1.74, 25.89], [-4.99, 0.86, 25.86], [-3.34, -4.61, 24.38], [-4.09, -0.86, 24.31], [-1.81, -0.05, 24.0], [-5.63, -1.4, 22.33], [-1.86, -1.68, 21.99], [-5.64, -3.82, 21.96], [-3.76, -1.4, 20.44], [-3.77, -4.07, 20.47], [-3.71, 1.33, 20.46], [-5.69, -1.56, 18.83], [-1.74, -1.11, 18.69], [-5.67, -4.02, 18.51]], "largest_force_eV_per_A": 0.03}, "run_times": ["structure search with the learned potential PET-MAD and D3 (47 atoms): 63 s on 16 vCPUs (Intel Xeon).", "r²SCAN+rVV10 relaxation of a slab in our DFT code, 3 runs (20 to 47 atoms): 48 to 154 s each on 16 vCPUs (Intel Xeon).", "r²SCAN+rVV10 single point of a slab in our DFT code, 3 runs (20 to 47 atoms): 31 to 115 s each on 16 vCPUs (Intel Xeon)."]}